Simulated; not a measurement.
{"series": "Capture at the levels of Ca_Al–Hf_Al in α-Al₂O₃", "what_changes": "the charge", "about": "These values are gathered from the members' own records, and the series may have further members that aren't given here. A pair of members is compared in the methods that have both. The methods disagree on it if two put it in opposite orders, each by more than any stated margin, and it's otherwise too close to tell if one is within that margin. Signs are counted likewise. A percentage is null where the mean size is within the margin. Agreement between methods doesn't show that they're right.", "quantities": [{"quantity": "the level above the valence band, in eV", "methods_and_checks": ["DFT, in supercells of 120 to 224 sites, with the screened hybrid HSE06, r²SCAN with 1/ε∞ of exact exchange (DD-r²SCAN), the middle-range hybrid HISS and plain r²SCAN. Each has its own band edges and its own curves, along the line between the two charges' minima. A small v is a vacancy. HSE06's levels passed their lab check, missing 55 measured ones, mostly in Si, Ge and GaN, by 0.13 eV on average (10% of the gap), while HISS's and r²SCAN's failed it. HSE06's differences within a host missed by 0.14 eV, nearly their own mean size, its only three in oxides were about 0.4 eV too shallow, and no gate oxide or silicon nitride was checked."], "members": [{"member": "(+2/+1)", "note": "Its own record has further notes. It's outside the gap in r²SCAN.", "HSE06": 0.36, "DD-r²SCAN": 1.32, "HISS": 0.78, "r²SCAN": -0.23}, {"member": "(+1/0)", "HSE06": 0.69, "DD-r²SCAN": 1.64, "HISS": 1.1, "r²SCAN": 0.1}, {"member": "(0/-1)", "HSE06": 7.14, "DD-r²SCAN": 8.15, "HISS": 7.79, "r²SCAN": 6.32}], "agreement": {"margin": 0.03, "all methods": {"on_each_pair's_order": {"agree": 3, "disagree": 0}}, "DD-r²SCAN against HSE06": {"on_each_member's_sign": {"agree": 3, "disagree": 0}, "on_each_pair's_order": {"agree": 3, "disagree": 0}, "mean_difference": 0.973, "mean_absolute_difference_as_percent_of_the_mean_size": 35.7, "mean_absolute_difference_in_changes_between_members_as_percent_of_their_mean_size": 0.9}, "HISS against HSE06": {"on_each_member's_sign": {"agree": 3, "disagree": 0}, "on_each_pair's_order": {"agree": 3, "disagree": 0}, "mean_difference": 0.493, "mean_absolute_difference_as_percent_of_the_mean_size": 18.1, "mean_absolute_difference_in_changes_between_members_as_percent_of_their_mean_size": 3.5}, "r²SCAN against HSE06": {"on_each_pair's_order": {"agree": 3, "disagree": 0}, "mean_difference": -0.667, "mean_absolute_difference_as_percent_of_the_mean_size": 24.4, "mean_absolute_difference_in_changes_between_members_as_percent_of_their_mean_size": 3.4}}}, {"quantity": "the mean of the two charges' relaxation energies, in eV", "methods_and_checks": ["DFT, in supercells of 120 to 224 sites, with the screened hybrid HSE06, r²SCAN with 1/ε∞ of exact exchange (DD-r²SCAN), the middle-range hybrid HISS and plain r²SCAN. Each has its own band edges and its own curves, along the line between the two charges' minima. A small v is a vacancy. These missed their lab check: 20 in HSE06, mostly in GaN, were too large by 0.17 eV on average (53% of their mean), as an offset and not a factor, though changes within a host were good to 28%."], "members": [{"member": "(+2/+1)", "note": "Its own record has further notes. HSE06's, HISS's and r²SCAN's rest on an extended curve.", "HSE06": 1.45, "DD-r²SCAN": 1.69, "HISS": 1.72, "r²SCAN": 0.74}, {"member": "(+1/0)", "note": "HSE06's and r²SCAN's rest on an extended curve.", "HSE06": 1.45, "DD-r²SCAN": 1.69, "HISS": 1.69}, {"member": "(0/-1)", "HSE06": 1.2, "DD-r²SCAN": 1.27, "HISS": 1.26, "r²SCAN": 1.19}]}, {"quantity": "the classical barrier to capturing a hole, in eV, where the level is in the gap and the curves give one under 2.5", "methods_and_checks": ["DFT, in supercells of 120 to 224 sites, with the screened hybrid HSE06, r²SCAN with 1/ε∞ of exact exchange (DD-r²SCAN), the middle-range hybrid HISS and plain r²SCAN. Each has its own band edges and its own curves, along the line between the two charges' minima. A small v is a vacancy. These missed their lab check: half of 16 in HSE06 were 0.12 to 2.3 eV where the measured activation energy is under 0.09, so a high one doesn't show that the real capture is slow."], "members": [{"member": "(+2/+1)", "note": "Its own record has further notes. HSE06's and HISS's rest on an extended curve.", "DD-r²SCAN": 0.01}, {"member": "(+1/0)", "note": "HSE06's, DD-r²SCAN's, HISS's and r²SCAN's rest on an extended curve.", "HSE06": 0.07, "DD-r²SCAN": 0.01, "HISS": 0.03}, {"member": "(0/-1)", "note": "HSE06's is over 2.5."}]}]}